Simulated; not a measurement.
{"formula": "Ba2MgAu3Sn4", "space_group": "P-4m2", "property": "electric field gradients and quadrupole couplings", "method": {"name": "r²SCAN", "program": "dft", "known_error": "These runs use's own PAW data, which differ from the ground state's."}, "notes": ["The gradients are for atoms at rest. Vzz is the tensor's principal value of largest size. A coupling is the size of eQVzz/h, for the isotope's tabulated quadrupole moment Q (Stone, IAEA, INDC(NDS)-0833, 2021). A site's number counts its element's sites in the structure's order.", "Spin–orbit coupling is left out, which can move the gradients at and beside Au and Sn. In our tests it moved some heavy elements' by next to nothing, and Bi's in Bi₂Se₃ by over half."], "caution": "Some of these results are doubtful; see the notes after them.", "structure": {"cell": {"a": 4.764, "c": 11.777}, "sites": [["Ba", "2g", 0, 0.5, 0.2516], ["Mg", "1a", 0, 0, 0], ["Au", "1b", 0.5, 0.5, 0], ["Au", "2g", 0, 0.5, 0.6303], ["Sn", "1c", 0.5, 0.5, 0.5], ["Sn", "1d", 0, 0, 0.5], ["Sn", "2g", 0, 0.5, 0.864]], "relaxed_in": "r²SCAN", "starting_structure": "a calculated one from the Alexandria database"}, "values": {"sites": {"Ba": {"Vzz_1e21_V_per_m2": 5.54, "asymmetry": 0.03, "isotope": "137Ba", "quadrupole_coupling_size_MHz": 31.6, "highest_NQR_line_MHz": 15.8}, "Mg": {"Vzz_1e21_V_per_m2": -0.97, "asymmetry": 0.0, "isotope": "25Mg", "quadrupole_coupling_size_MHz": 4.66, "highest_NQR_line_MHz": 1.4}, "Au1": {"Vzz_1e21_V_per_m2": -4.69, "asymmetry": 0.0, "Vzz_axis": "along c", "isotope": "197Au", "quadrupole_coupling_size_MHz": 62.1, "highest_NQR_line_MHz": 31.0}, "Au2": {"Vzz_1e21_V_per_m2": -7.17, "asymmetry": 0.05, "Vzz_axis": "along c (towards a neighbouring Sn)", "isotope": "197Au", "quadrupole_coupling_size_MHz": 94.9, "highest_NQR_line_MHz": 47.5}, "Sn1": {"Vzz_1e21_V_per_m2": -13.1, "asymmetry": 0.0}, "Sn2": {"Vzz_1e21_V_per_m2": -14.7, "asymmetry": 0.0}, "Sn3": {"Vzz_1e21_V_per_m2": -12.1, "asymmetry": 0.27}}}, "ground_state": {"method": "r²SCAN", "program": "dft", "energy_above_hull_meV_per_atom": 28, "magnetic_order": "none"}, "notes_on_the_results": {"notes": ["At Au2, a coarser mesh of k-points changes the gradient by 6%.", "By Löwdin's projections in the DFT code, Au1's d orbitals hold 9.69 electrons, and dxy + dx²−y² − (dxz + dyz)/2 − dz² is +0.02, with z along the axis of Vzz; Au2's d orbitals hold 9.62 electrons, and dxy + dx²−y² − (dxz + dyz)/2 − dz² is −0.01, with z along the axis of Vzz. These counts move charge from anions to cations, so they compare only between sites with like neighbours, and to about 0.03 electron. A positive imbalance makes Vzz more positive, but uneven p orbitals, which aren't counted, often outweigh it.", "The gradient at Au1 and Au2 is less sure than the known error says. Those of linear gold(I) were 11 to 38% too small, and those of square-planar gold(III) up to 1.9 mm/s off, most of all where the measured one is near zero.", "At Ba, Mg, Sn1, Sn2 and Sn3, a coarser mesh of k-points may change the gradient by up to a quarter, or by 0.04 × 10²¹ V/m² where it is small."]}, "run_times": {"this_property": ["r²SCAN single point with electric field gradients (10 atoms, 1,440 k-points): 3.2 min on 4 vCPUs (Intel Xeon).", "r²SCAN single point with electric field gradients on a coarser k-mesh as a check (10 atoms, 726 k-points): 39 s on 4 vCPUs (Intel Xeon).", "r²SCAN single point (10 atoms, 384 k-points): 44 s on 4 vCPUs (AMD EPYC).", "Together these used 18 vCPU-minutes."]}}